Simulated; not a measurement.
{"formula": "CdAl2Te4", "space_group": "I-4", "property": "point defect", "of": {"defect": "Si on Al's site", "site": ["Al", "2b", 0, 0, 0.5]}, "method": {"name": "HSE06 supercell at one k-point, with the atoms held where r²SCAN+rVV10 left them after a search in PBEsol, and corrected for its size", "program": "VASP 6.6.1, with our DFT code for the band gap and the permittivities, and pydefect 0.10.1 for the correction"}, "notes": ["Charges from +1 to −1 were calculated, in a supercell of 56 atoms whose images lie 12.4 Å apart. There, at one mean-value k-point, away from Γ, VASP relaxed eleven defect structures with PBEsol, and then, with r²SCAN+rVV10, the best at each charge that the defect held. A relaxation stops, often at its first step in the second functional, once it is predicted to gain under 4 meV more in the first or 8 meV in the second, and that gain is counted. One that runs out of steps may have up to 50 meV left. The size correction (after Kumagai and Oba) uses a static permittivity of 9.5 to 9.6 by axis. Of two sites it is on the one that is lowest at a charge of +1, by 0.04 eV in PBEsol. Its other charges were started only there, and on another site its levels may differ.", "Only the nearest neighbours are listed, so longer bonds may be left out.", "The remaining notes are on the crystal's structure and ground state.", "The gap in r²SCAN+rVV10 is typically 20 to 30% too narrow, by our tests.", "With spin–orbit coupling a gap in r²SCAN+rVV10 is usually too narrow, so it needn't be nearer the real one than the gap without."], "caution": "Some of these results are doubtful; see the notes after them.", "structure": {"cell": {"a": 6.193, "c": 11.782}, "sites": [["Cd", "2a", 0, 0, 0], ["Al", "2b", 0, 0, 0.5], ["Al", "2c", 0, 0.5, 0.25], ["Te", "8g", 0.2261, 0.2455, 0.6378]], "relaxed_in": "r²SCAN+rVV10", "starting_structure": "a calculated one from the Materials Project"}, "values": {"host_band_gap_eV": 2.57, "stable_charges": [1, 0, -1], "transition_levels": [{"charges": "+1/0", "above_valence_band_eV": 1.84, "below_conduction_band_eV": 0.74}, {"charges": "0/-1", "above_valence_band_eV": 1.97, "below_conduction_band_eV": 0.6}]}, "ground_state": {"method": "r²SCAN+rVV10", "program": "our DFT code", "energy_above_hull_meV_per_atom": 0, "magnetic_order": "none"}, "notes_on_the_results": {"notes": ["VASP then ran HSE06 on three of the defect's structures and on the perfect cell, with the atoms held. Those are the states that were stable in r²SCAN or might become so, and the hybrid hasn't tested any other charge. The valence-band top is the perfect cell's highest level, moved by r²SCAN's step from its k-point to the true top, and the gap of 2.6 eV is HSE06's by our DFT code. These values leave out spin–orbit coupling, which narrows the ground state's gap by 0.26 eV.", "As the Fermi level rises through the gap, the defect's charge goes from +1 to 0, then −1. (+1/0) lies 1.84 eV above the valence-band top and 0.74 eV below the conduction-band bottom. (0/−1) lies 1.97 eV above the valence-band top and 0.60 eV below the conduction-band bottom.", "Counting from the valence-band top, the study from r²SCAN+rVV10's energies, in the same gap, has (+1/0) at 1.76 eV; (0/−1) at 1.97 eV.", "At a charge of +1, it has 4 Te at 2.55 Å, where Al had 4 Te at 2.63 Å. At a charge of 0, with one unpaired electron and 76% of the atoms' spin on one Si and three Te, it has 4 Te at 2.63 to 2.67 Å, where Al had 4 Te at 2.63 Å. At a charge of −1, it has 4 Te at 2.71 to 2.87 Å, where Al had 4 Te at 2.63 Å, and lies 0.4 Å off the site.", "The charge 0 is stable by only 0.06 eV, which is within this method's error, so it may not be stable at all. HSE06 often makes so wide a gap too narrow, by a few tenths of an eV or, in the widest, by over 2 eV, so levels may lie further from one edge or both than is given, and one just inside the true gap may be missed."], "on_the_method": {"known_error": "Twenty donors' levels were 0.13 eV from measured ones on average, but the eight deeper than 0.1 eV were 0.3 off and the worst 1.2."}}, "run_times": {"this_property": ["Our DFT code, r²SCAN single point, 2 runs (7 atoms): 9 s (4×4×4 k-mesh) and 17 s (200 k-points) on 4 vCPUs (AMD EPYC).", "Our DFT code, r²SCAN single point with band energies, 2 runs (7 atoms, 4×4×4 k-mesh): 11 s (bands at 26 k-points) and 18 s (bands at 62 k-points) on 4 vCPUs (AMD EPYC).", "Our DFT code, HSE06 single point with band energies (7 atoms, 4×4×4 k-mesh, bands at 2 k-points): 56 s on 16 vCPUs (AMD EPYC).", "Our DFT code, r²SCAN single point with band energies (7 atoms, 75 k-points, bands at 4 k-points): 9 s on 4 vCPUs (Intel Xeon 6975P-C).", "Our DFT code, r²SCAN DFPT Γ-point phonons, permittivity and Born charges with their ground state (7 atoms, 75 k-points, 7×7×7 k-mesh for the density and further k-points of its own for the field's response): 2.2 min on 4 vCPUs (AMD EPYC 9R45).", "pydefect, finite-size charge corrections, 12 runs: 2 to 4 s each on 4 vCPUs, summing to 33 s.", "Its runs, timed or not, include those on the perfect crystal, and the semilocal search for the defect's structures."]}}